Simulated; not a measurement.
{"formula": "K2CeScSe4", "space_group": "P2/m", "property": "magnetic ordering temperature, exchange couplings and magnons", "method": {"name": "r²SCAN+rVV10 fit to collinear orders' energies, with a classical Monte Carlo", "program": "The DFT code and UppASD 6.0.2", "known_error": "Our tests had too few crystals with such spins to give its error."}, "notes": ["These values belong to the calculated collinear order, which may well not be the real one, and another order would have others.", "The couplings are from the energies of collinear orders, with the relaxed crystal held. 16 runs were made, in cells of up to 32 atoms. The k-meshes have 20 to 48 points.", "The Curie–Weiss temperature is much rougher than an ordering temperature, and can have the wrong sign where couplings compete.", "With the same couplings, quantum spins S would have mean-field and Curie–Weiss temperatures (S + 1)/S times as large as these classical ones.", "The remaining notes are on the crystal's structure and ground state.", "r²SCAN leaves the 4f electron of trivalent Ce at the Fermi level, which can make an insulator a metal. A partly filled 4f shell has several states in r²SCAN, and a calculation can end in one that is up to 0.1 eV per atom above the lowest.", "Beside the open 4f shell of trivalent Ce, Eu or Yb, the gap in r²SCAN+rVV10 usually opens at the 4f levels, and was 4 to 8 times too narrow in our tests on five oxides.", "r²SCAN+rVV10 can choose the wrong magnetic order, or give one to a crystal that really has none."], "caution": "Some of these results are doubtful; see the notes after them.", "structure": {"cell": {"a": 7.243, "b": 4.174, "c": 7.91, "beta": 107.63}, "sites": [["K", "1a", 0, 0, 0], ["K", "1e", 0.5, 0.5, 0], ["Ce", "1f", 0, 0.5, 0.5], ["Sc", "1g", 0.5, 0, 0.5], ["Se", "2m", 0.2567, 0, 0.7092], ["Se", "2n", 0.2841, 0.5, 0.2994]], "relaxed_in": "r²SCAN+rVV10", "starting_structure": "a calculated one from the Alexandria database"}, "values": {"curie_temperature_K": null}, "ground_state": {"method": "r²SCAN+rVV10", "program": "dft", "energy_above_hull_meV_per_atom": 30, "magnetic_order": "ferromagnetic", "kind_of_order_is_decided_in_this_method": false}, "notes_on_the_results": {"notes": ["Because of the f moments of Ce, none of the figures below is given as a value.", "They are fitted to E = −Σ J e·e over pairs of unit vectors, so a positive J favours parallel spins. There are 5 couplings, out to 8.4 Å, which take in those of longer bonds. Of the couplings, 1 is too small to tell from none, and taken as none. The fit misses the energies by 0.01 meV per spin, where those energies span 0.34 meV per spin. The spins are Ce 1.0 μB, by the orders' net moments. Spin–orbit coupling is left out, and the functional describes the f moments of Ce badly, so what follows may be far from the truth. One of the orders lies 0.21 meV per spin below the calculated order.", "The chief couplings in meV, each with the first atom's number of such neighbours: Ce–Ce −0.03 (2 at 4.17 Å), +0.09 (2 at 7.24 Å), −0.04 (4 at 8.36 Å), −0.02 (2 at 8.36 Å).", "All of one atom's couplings add up to: Ce −0.06 meV.", "Cooled in UppASD, the model ends in a spiral or canted state, 0.21 meV per spin below this order. In that state the Ce–Ce pairs at 4.17 Å that are parallel in this order have a mean cosine of −1.00, and the Ce–Ce pairs at 8.36 Å that are parallel in this order have a mean cosine of −0.33.", "In a classical Monte Carlo (UppASD) the cooled state orders at 0.54 K, against 1.4 K in mean field. That state isn't the collinear order that was calculated. In one direction its order has next to no stiffness, since its layers or chains are hardly coupled or since couplings cancel, and a lone layer or chain of such spins never quite orders. So the Monte Carlo's figure is only an estimate: the temperature at which the order spreads across the finite sample that was simulated, or across one of its layers. Whether and where the real crystal orders would depend on its anisotropy and on quantum fluctuations, which are left out. The Curie–Weiss temperature is −0.23 K for these classical spins.", "The remaining notes are on the crystal's structure and ground state.", "The magnetic order is undecided, since the lowest states are too close to rank with confidence.", "The gap depends on the order: in r²SCAN+rVV10 and on the same k-points, another state, with opposed spins and no net moment, has a gap that is 0.06 eV wider."]}, "run_times": {"this_property": ["r²SCAN+rVV10 single point, 16 runs (spin-polarised): from 34 s (16 atoms, 40 k-points) to 4.7 min (32 atoms, 20 k-points) on 16 vCPUs (Intel Xeon), summing to 28 min.", "UppASD, classical Heisenberg Monte Carlo temperature scan with the model's ground state (1 spin and 5 couplings per cell, supercells of some thousands of spins): 43 s on 16 vCPUs (AMD EPYC).", "Together these used 7.6 vCPU-hours."]}}